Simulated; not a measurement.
{"formula": "TiMoGe", "space_group": "Pmmn", "property": "optical response and colour of a metal", "method": {"name": "r²SCAN", "program": "dft", "known_error": "In our tests on 21 metals, its reflectance near 633 nm missed the measured one by 4 percentage points in the median, but by 19 to 28 in copper, TiN and AuAl₂, and in an earlier test by 38 in VN."}, "notes": ["The spectrum is that of independent particles, without local fields or spin–orbit coupling. The free electrons' damping isn't calculated, but taken as 0.1 eV. The transitions between bands are smeared by 0.1 eV, and their lifetimes, which would smooth peaks and dips, are left out.", "A reflectance is a flat surface's at normal incidence, and the colour is that of its mirror reflection in daylight. They and ε are means over polarisations. The film is free-standing and has that mean ε, and the sunlight is AM1.5G. The sphere is far smaller than the wavelength, and a value for a range is a mean over photon energy.", "The lowest plasmon is taken as the first energy at which ε₁ rises through zero with an ε₂ under 2, or under 5 if that zero is sharp. The strongest peak of energy loss can lie far higher. Over 8 eV ε₁ often grazes zero, so the plasmon can be many eV wide, and another zero could have counted. Its energy hasn't been tested against measurement."], "caution": "The crystal's structure or ground state is in some doubt; see the notes after the results.", "values": {"unscreened_plasma_energy_of_free_electrons_eV": 3.07, "least_unscreened_plasma_energy_over_polarisations_eV": 2.1, "polarisation_of_plasmon_and_onset": "along a", "lowest_plasmon_eV": 19.91, "interband_onset_eV": null, "reflectance_percent": {"450 nm": 55, "550 nm": 53, "633 nm": 54, "650 nm": 55}, "permittivity_at_633_nm": {"ε1": 4.3, "ε2": 24}, "interband_ε2": {"0.5 eV": 64, "0.75 eV": 48, "1 eV": 38, "1.25 eV": 32, "1.5 eV": 31, "2 eV": 23, "3 eV": 18, "5 eV": 12}, "colour_CIELAB": {"L*": 78, "a*": 0, "b*": 0, "C*": 1}, "sunlight_absorbed_by_an_opaque_piece_percent": 42, "daylight_through_a_10_nm_film_percent": 18, "width_of_hyperbolic_range_eV": 0.0, "absorption_of_a_small_sphere_in_water_um2_per_um3": {"400 to 700 nm": 11, "700 to 1350 nm": 4.2}, "mean_interband_ε2_from_800_to_2500_nm": 41}, "structure": {"origin_choice": 2, "cell": {"a": 3.303, "b": 4.11, "c": 7.011}, "sites": [["Ti", "2a", 0.25, 0.25, 0.1503], ["Mo", "2b", 0.25, 0.75, 0.5133], ["Ge", "2a", 0.25, 0.25, 0.7806]], "relaxed_in": "r²SCAN", "starting_structure": "a calculated one from the Alexandria database"}, "ground_state": {"method": "r²SCAN", "program": "dft", "energy_above_hull_meV_per_atom": 50, "magnetic_order": "none"}, "notes_on_the_results": {"notes": ["The free electrons' plasma energy is 3.07 eV (3.5 along a, 3.4 along b and 2.1 along c). The plasmon is given for light polarised along a, where the crystal conducts best. That polarisation's ε₁ first rises through zero at 0.66 eV, but with an ε₂ of 56 that is too damped to count as a plasmon. The lowest zero that is sharp, or has little loss, is the plasmon at 19.91 eV.", "For light polarised along a, the ε₂ of the transitions between bands is already over 1 at 0.3 eV, the lowest energy that is looked at, so no onset is given. A clear window, in which it stays under 1 just above the plasmon, is looked for only where the plasmon lies under 5 eV.", "At 633 nm, depending on the polarisation, it reflects 53% along a, 53% along b and 56% along c, a contrast of 3 points.", "The absorption of a small sphere of it in water has no strong, clear peak between 0.5 and 5 eV, but rises to 48 μm² per μm³ by 5 eV. The sphere's plasmon needs ε₁ near −3.5 and a small ε₂.", "From 3.56 eV to 4.50 eV, ε₁ is negative for one polarisation and positive for another, and that is the widest of several such stretches. But to count as hyperbolic it has to be larger in size than ε₂ in both, and no such range is 0.05 eV wide. Within that stretch it comes nearest at 3.88 eV, where ε is −3.4 + 17i along a, 1.1 + 16i along b and 0.23 + 14i along c.", "The remaining notes are on the crystal's structure and ground state.", "The crystal lies 50 meV per atom above another structure of this formula, one built by analogy with a form of HfMoGe, in space group Pnma."]}, "run_times": {"this_property": ["r²SCAN single point with independent-particle optics (6 atoms, 640 k-points, 320-point k-mesh for the optics, 92 bands, k·p interpolation between the k-points): 55 s on 4 vCPUs (Intel Xeon)."]}}